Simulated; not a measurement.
{"formula": "C8H16O5Sn", "space_group": "C2/c", "property": "orbital make-up of the electronic states", "method": {"name": "r²SCAN+rVV10, with Löwdin's projections of the states", "program": "our DFT code", "known_error": "In our tests on 61 crystals, our DFT code and VASP agreed within 0.05 eV on a centre and 1 point on a share nine times in ten, but another choice of orbitals often changes a share by 10 to 60% of itself, and typically moves a centre by 0.1 eV, or by 0.3 for an early metal's d and 0.7 for a metal's p."}, "notes": ["Our DFT code projects the states on free atoms' orbitals, made orthogonal by Löwdin's method, and our own script averages over energy, so counts and shares are approximate.", "A shell's centre is the mean energy of the middle 80% of its filled states, over all its element's atoms, and its marks are the means around their 10% and 90% points. Its count includes its share of the bonds, so a formally empty shell has one too.", "Energies are from the valence-band top, and states are counted down to −12 eV, or −17 for Sn 5s. A shell may have gaps between its marks, so its centre is a mean and needn't be a level. Weight in a distant band can pull a mark far out, and the centre too.", "The shares of the highest filled and the lowest empty state are means over any states that are degenerate with them. Those within 0.3 eV can differ, since a flatter band nearby can outweigh that state.", "The rest of the states lies in shells that aren't named, such as most elements' outer s, or in no orbital, as between the atoms.", "These states are calculated without spin–orbit coupling, which would split Sn 5p.", "The remaining notes are on the crystal's structure and ground state.", "The gap in r²SCAN+rVV10 is typically 20 to 30% too narrow, by our tests."], "caution": "Some of these results are doubtful; see the notes after them.", "structure": {"cell": {"a": 16.526, "b": 6.35, "c": 11.549, "beta": 117.95}, "sites": [["Sn", "4e", 0, 0.1397, 0.25], ["H", "8f", 0.0036, 0.416, 0.8198], ["H", "8f", 0.1654, 0.1173, 0.4524], ["H", "8f", 0.1596, 0.2053, 0.8176], ["H", "8f", 0.1693, 0.2784, 0.331], ["H", "8f", 0.1734, 0.0411, 0.7067], ["H", "8f", 0.1771, 0.3041, 0.1316], ["H", "8f", 0.1741, 0.4199, 0.6166], ["H", "8f", 0.1883, 0.4228, 0.0017], ["C", "8f", 0.0029, 0.1175, 0.9844], ["C", "8f", 0.1463, 0.1256, 0.3481], ["C", "8f", 0.1894, 0.0553, 0.81], ["C", "8f", 0.2069, 0.4375, 0.1055], ["O", "4e", 0, 0.4908, 0.25], ["O", "8f", 0.0015, 0.2516, 0.0626], ["O", "8f", 0.0086, 0.1563, 0.8818]], "relaxed_in": "r²SCAN+rVV10", "starting_structure": "a measured one from the Crystallography Open Database"}, "values": {"filled_shells": {"Sn 5s": {"electrons_per_atom": 1.0, "centre_eV": -5.83, "lower_mark_eV": -10.7, "upper_mark_eV": -0.7}, "Sn 5p": {"electrons_per_atom": 1.3, "centre_eV": -4.34, "lower_mark_eV": -9.4, "upper_mark_eV": -0.6}, "H 1s": {"electrons_per_atom": 0.7, "centre_eV": -4.73, "lower_mark_eV": -10.3, "upper_mark_eV": -1.9}, "C 2p": {"electrons_per_atom": 2.9, "centre_eV": -4.07, "lower_mark_eV": -8.5, "upper_mark_eV": -1.4}, "O 2p": {"electrons_per_atom": 4.7, "centre_eV": -3.86, "lower_mark_eV": -7.9, "upper_mark_eV": -1.1}}, "shares_within_0.3_eV_of_the_valence_band_top_percent": {"O 2p": 53, "C 2p": 31, "Sn 5s": 6, "H 1s": 3, "the rest": 7}, "shares_within_0.3_eV_of_the_conduction_band_bottom_percent": {"O 2p": 48, "C 2p": 47, "H 1s": 1, "the rest": 4}, "shares_of_the_highest_filled_state_percent": {"O 2p": 59, "C 2p": 27, "Sn 5s": 5, "H 1s": 2, "the rest": 8}, "shares_of_the_lowest_empty_state_percent": {"O 2p": 48, "C 2p": 46, "H 1s": 1, "the rest": 5}}, "ground_state": {"method": "r²SCAN+rVV10", "program": "our DFT code", "energy_above_hull_meV_per_atom": 119, "magnetic_order": "none"}, "notes_on_the_results": {"notes": ["What a shell has below the lowest energy that is counted, as in the 2s bands of N, O and F, is left out, so its count can be short. That limit may run through a band here, so the marks and centres of H 1s may depend on it."]}, "run_times": {"this_property": ["Our DFT code, r²SCAN+rVV10 single point with density of states (60 atoms, 5×5×5 k-mesh, 10×10×10 k-mesh for the density of states): 3.0 min on 16 vCPUs (AMD EPYC)."]}}